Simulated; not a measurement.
{"formula": "InAlO3", "space_group": "Pnma", "property": "dielectric response", "method": {"name": "r²SCAN perturbation theory, at 0 K", "program": "dft", "known_error": "In our tests against measurements, in r²SCAN, electronic permittivities of main-group and closed-shell compounds were typically 4% too high (65 crystals), and static ones from 20 to 40 were 16% off (20, mostly measured at room temperature)."}, "notes": ["The indices and the reflectance, at normal incidence, hold well below the gap and above the vibrations, and the polarisability is by Clausius and Mossotti's relation. A single permittivity is a mean over directions, and the single index and the reflectance follow from the mean electronic permittivity. The principal indices are listed lowest first, and the birefringence is their spread.", "Tensors have x along a and y in the plane of a and b, and a Born tensor is that of the atom at its site's listed position, with a row for each direction of the field. An element's sites are numbered in the structure's order.", "The listed frequencies are harmonic, at Γ and transverse, with each degenerate set given once. Stability away from Γ wasn't calculated.", "The remaining notes are on the crystal's structure and ground state.", "The gap in r²SCAN is typically 20 to 30% too narrow, by our tests."], "caution": "Some of these results are doubtful; see the notes after them.", "values": {"static_permittivity": 20.3, "electronic_permittivity": 3.98, "ionic_permittivity": 16.3, "refractive_index": 2.0, "principal_refractive_indices": [1.982, 1.996, 2.01], "birefringence": 0.027, "reflectance_below_the_gap": 0.11, "electronic_polarisability_Å3_per_formula_unit": 5.82, "static_permittivity_tensor": [[13.3, 0, 0], [0, 33.8, 0], [0, 0, 13.8]], "electronic_permittivity_tensor": [[3.98, 0, 0], [0, 3.93, 0], [0, 0, 4.04]], "born_charges_e": [{"site": "In", "mean": 3.51, "tensor": [[3.52, 0, -0.21], [0, 3.48, 0], [0.1, 0, 3.54]]}, {"site": "Al", "mean": 3.03, "tensor": [[3.01, -0.16, 0.3], [-0.01, 3.08, 0.3], [0.01, -0.13, 3.01]]}, {"site": "O1", "mean": -2.15, "tensor": [[-1.96, 0, -0.17], [0, -2.37, 0], [-0.22, 0, -2.13]]}, {"site": "O2", "mean": -2.2, "tensor": [[-2.29, 0.01, 0.15], [0.01, -2.09, -0.13], [0.12, -0.13, -2.21]]}], "infrared_active_frequencies_cm-1": [122, 144, 159, 239, 260, 261, 315, 383, 385, 391, 398, 434, 445, 459, 467, 481, 487, 532, 551, 599, 599, 600, 644, 665, 681], "permittivity_that_each_adds": [7.96, 0.34, 0.09, 1.57, 1.05, 0.18, 0.01, 0.1, 1.0, 0.26, 0.33, 0.41, 0.57, 0.15, 0.65, 0.39, 0.78, 0.13, 0.16, 0.06, 0.02, 0.0, 0.05, 0.01, 0.04], "other_optical_frequencies_cm-1": [101, 131, 136, 145, 166, 176, 203, 214, 258, 277, 323, 341, 342, 352, 372, 394, 435, 443, 461, 467, 470, 474, 509, 543, 556, 585, 590, 606, 635, 654, 701, 705], "highest_polar_longitudinal_frequency_cm-1": 759}, "structure": {"cell": {"a": 5.243, "b": 7.387, "c": 5.054}, "sites": [["In", "4c", 0.0562, 0.25, 0.4817], ["Al", "4a", 0, 0, 0], ["O", "4c", 0.4557, 0.25, 0.6113], ["O", "8d", 0.2006, 0.5587, 0.6973]], "relaxed_in": "r²SCAN", "starting_structure": "a calculated one from the Open Quantum Materials Database"}, "ground_state": {"method": "r²SCAN", "program": "dft", "energy_above_hull_meV_per_atom": 47, "magnetic_order": "none"}, "notes_on_the_results": {"notes": ["The k-mesh may be coarse for the vibrations. It wasn't refined further, since a small error in their forces would change the static permittivity by under 4%.", "Of the 16.3 that the ions add to the mean permittivity, 7.96 comes from the vibration at 122 cm⁻¹ (kinetic energy 71% O and 21% In) and 1.57 from that at 239 cm⁻¹ (48% O, 34% In and 18% Al). The polar vibrations' mean frequency, weighted by what each adds and taken over inverse squares, is 161 cm⁻¹.", "The lowest optical vibration's kinetic energy is 87% In and 10% O, and the highest one's 100% O.", "The structure's symmetry forbids piezoelectricity.", "The remaining notes are on the crystal's structure and ground state.", "Another structure of this formula, one from the Materials Project in space group P6_3/mmc, lies 15 meV per atom below the crystal."]}, "run_times": {"this_property": ["r²SCAN DFPT Γ-point phonons, permittivity and Born charges with their ground state (20 atoms, 75 k-points, further k-points of its own for the field's response): 46 s on 16 vCPUs (AMD EPYC)."]}}